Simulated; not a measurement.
{"formula": "FeInZrSe3", "space_group": "Cmcm", "property": "Bader charges", "method": {"name": "r²SCAN, with Bader's analysis of the density", "program": "our DFT code", "known_error": "In our tests on over 100 crystals, our DFT code's and VASP's mean charges of an element differed by 0.01 e in the median, and by about 0.3 e at most, in perchlorates, where our DFT code's match a calculation with all the electrons."}, "notes": ["A Bader charge is not an oxidation state: in a salt it's usually smaller, and in an alloy it also counts how the atoms share the space.", "Our own script averages the atoms' charges, and gives any maximum of the density on a bond between two like atoms of a non-metal or metalloid to those atoms.", "Electrons between the atoms, as in an electride, count as an atom's unless the density has a maximum there.", "The remaining notes are on the crystal's structure and ground state.", "Without a U, r²SCAN can turn an insulating sulfide or selenide with moments into a metal, as r²SCAN did GaV₄S₈ in our tests, though most such metals had no gap in HSE06 either.", "r²SCAN can give a metal moments that are too large, or that the real one lacks, and can choose the wrong order.", "r²SCAN puts the magnetic metals Cr, Fe and Co too low in energy beside many of their compounds, so this crystal's energy above the hull may be too high."], "caution": "The crystal's structure or ground state is in some doubt; see the notes after the results.", "structure": {"cell": {"a": 3.835, "b": 14.761, "c": 10.067}, "sites": [["Fe", "4c", 0, 0.47, 0.25], ["In", "4c", 0, 0.7527, 0.25], ["Zr", "4a", 0, 0, 0], ["Se", "4c", 0, 0.0748, 0.25], ["Se", "8f", 0, 0.3734, 0.0558]], "relaxed_in": "r²SCAN", "starting_structure": "a calculated one from the Alexandria database"}, "values": {"mean_charges_e": {"Fe": 0.67, "In": 0.71, "Zr": 1.85, "Se": -1.08}, "mean_basin_volumes_Å3": {"Fe": 13.2, "In": 26.8, "Zr": 14.0, "Se": 29.5}}, "ground_state": {"method": "r²SCAN", "program": "our DFT code", "energy_above_hull_meV_per_atom": 124, "magnetic_order": "antiferromagnetic", "kind_of_order_is_decided_in_this_method": false}, "notes_on_the_results": {"notes": ["The remaining notes are on the crystal's structure and ground state.", "The magnetic order is undecided, since the lowest states are too close to rank with confidence."]}, "run_times": {"this_property": ["Our DFT code, r²SCAN single point with Bader charges (24 atoms, 160 k-points, spin-polarised): 89 s on 16 vCPUs (AMD EPYC)."]}}